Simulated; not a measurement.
{"property": "capture of carriers at a defect's level", "host": "wurtzite GaN", "formula": "GaN", "space_group": "P6_3mc", "defect": "Be on a site of Ga next to Mg on a site of Ga", "symbol": "Be_Ga–Mg_Ga", "level": "(+1/0)", "series": ["Capture at the levels of Be_Ga–Mg_Ga in wurtzite GaN", "Capture at the (+1/0) level of Be_Ga in wurtzite GaN, alone and with a neighbouring defect", "Capture at the (+1/0) level of Mg_Ga in wurtzite GaN, alone and with a neighbouring defect"], "method": "Every value is calculated by DFT, and not measured, in our plane-wave PAW DFT code. Each is under its method's name: the screened hybrid HSE06; DD-r²SCAN, which is r²SCAN with a share of 1/ε∞ = 0.184 of unscreened exact exchange; the middle-range hybrid HISS; or plain r²SCAN, whose gap is too narrow. The cell has 156 sites, on r²SCAN's lattice, with one mean-value k-point and smooth cutoffs centred on 480 eV (HSE06 and HISS) and 510 eV (DD-r²SCAN and r²SCAN). Each charge's start came from a search of many sites, shapes and spins in r²SCAN and HSE06, on an earlier build. HSE06 relaxed those starts. To find two states that a downhill path joins, one charge's structure is then given the other charge and relaxed. Each method relaxed both states at those spins, and followed each along the line through the minima, with closed shells kept unpolarised. Lower electronic states were searched for at both minima's structures, and not at the other points. The points take a looser SCF tolerance than the default, which moved a test's energy by under 0.2 meV. Where the carrier leaves its orbital on the defect, the difference of the two curves is extended as a straight line. Levels have Kumagai and Oba's correction (Phys. Rev. B 89, 195205), and count from that method's own band edges. The ions beyond the cell are added, as a second vibration that a point charge displaces, to the relaxation energies, Huang–Rhys factors, light, barriers and cross-sections. Cross-sections follow Alkauskas, Yan and Van de Walle (Phys. Rev. B 90, 075202), on each method's anharmonic curves. All take HSE06's electron–phonon coupling with the bands within 26 meV of the edge, uncorrected for the cell's charge, and a point charge's Sommerfeld factor at HSE06's harmonic mean mass. That analysis is by our own code. There is no spin–orbit coupling, dispersion term, vibrational entropy or narrowing of the gap by vibrations.", "lab_check": {"result": "This kind missed most of the marks that were set before it was compared with measurements. Only its levels passed. The figures are HSE06's, mostly for Si, Ge and GaN, and no gate oxide or silicon nitride was checked.", "levels": "Passed in HSE06 and DD-r²SCAN, and missed in the other two. 55 of 57 were found, and missed by 0.13 eV on average (10% of the gap), and by up to 0.67. DD-r²SCAN's missed by 0.13, HISS's by 0.18 and r²SCAN's by 0.28. Differences within a host missed by 0.14 eV, which is 90% of their mean size, though those over 0.2 eV had the right sign in 93% of pairs. The only three in oxides (Ga₂O₃ and ZnO) were all about 0.4 eV too shallow (34 to 71% of their depth). HSE06's gaps of GaN and AlN are 8% too narrow, and the other hybrids' 5 to 16% too wide. Oxides' gaps may be further off.", "relaxation_energies": "Missed. 20 were too large by 0.17 eV on average (53% of the measured mean), as an offset and not a factor, and the other hybrids' were larger still. In GaN about 0.07 eV of that comes from how the measured ones are defined. Changes within a host were good to 28%, and those over 0.1 eV had the right sign in 96% of pairs. Ten phonon energies were 37% too low, largely as they leave out the ions beyond the cell.", "light": "Missed. All 16 energies were too low, by 0.45 eV on average (17%; DD-r²SCAN's missed by 12% and HISS's by 11%) and by up to 1.3 in ZnO, though changes over 0.2 eV within a host all had the right sign. Ten widths in GaN were within 11% on average, but their order was unreliable.", "cross_sections": "Missed badly. 30 of 44 got a value. The 16 that release under three times their relaxation energy were off by a median factor of 10, and by up to 10⁵. The other 14 were off by a median factor of about 6,000, and by up to 10¹⁰ or more, nearly all too low, as were all 7 at attractive centres.", "barriers": "Missed. The cross-sections' own had a value for only 11, which missed by 0.02 eV on average, or as much as their size. Of the 16 classical barriers on the curves, 8 were under 0.1 eV, and the rest were 0.12 to 2.3 eV. So a high barrier or a small cross-section here doesn't show that the real capture is slow."}, "known_error": "A random sample, of 69 levels of 25 defects, was repeated in HSE06 in a cell about twice as large, at one k-point. In gaps over 2 eV the levels moved by 0.3% of the gap on average, the relaxation energies by 1.5% of their mean and the barriers by 5% of theirs. In narrower gaps those were 1.3%, 7% and 27%, the last mostly in a few cases. Cross-sections typically moved under twofold, but at worst by over 10⁵ (in Ge). By the later, fuller set of those repeats, about one in nine distances between the minima, and one in seven Huang–Rhys factors, moved by 10% or more. Searching 26 crossings in all coordinates changed their barriers by about 20% of their mean, and lowered 5 by over 0.1 eV. In a small cell, VASP's HSE06 repeated 172 sums of the two relaxation energies to 0.3% of their mean in the wider gaps, and to 0.5% in the narrower. In one more it ended in another electronic state, and was 55% higher. A barrier that rests on an extended curve is rough. Searching 61 defects again, with three times the random moves, found a lower state at 7 of their 183 stable charges (4%).", "definitions": "Q is the mass-weighted distance along the straight line from the higher charge's minimum (x = 0) to the lower's (x = 1). A charge's relaxation energy is its energy at the other's structure above its own minimum. Its phonon energy is from the cell's curvature along Q about that minimum, and its Huang–Rhys factor counts the phonons in its relaxation. A barrier on the curves is the least classical energy at which the two states meet, with the carrier at its band's edge. Tunnelling or a crossing off the line can make a real activation energy far lower, and a repulsive centre's field adds to it. Marcus's is (released − λ)²/4λ, for the mean relaxation energy λ, where the two are within twofold. A capture is inverted if it releases more than the final charge's relaxation energy. Light's energies are vertical ones, between the level and that band's edge. They're given where they lie in the gap and both charges keep the carrier on the defect, and don't show that it glows. A width is at half height, for a Gaussian. It takes one vibration along the line for all those in the cell, and so is narrower than they would give wherever soft and stiff ones both take part. A cross-section is for direct capture by many phonons alone, into one final structure, and is the coefficient over √(3kT/m), with the density-of-states mass. It leaves out capture through excited or hydrogen-like states, other vibrations, Auger capture and light, so a real one can be far larger. The carrier is taken to be in its band, though many oxides trap holes by themselves. A host's atom between the sites, with an empty site beside it, has sometimes just swung aside by about 1 Å, with its bonds whole. A small v is a vacancy.", "notes_with_values_in_HSE06_unless_they_name_another_method": ["Some of these results are doubtful; see the notes after them."], "band_gap_eV": {"HSE06": 3.21, "DD-r²SCAN": 3.69, "HISS": 4.06, "r²SCAN": 2.36}, "level_above_valence_band_eV": {"HSE06": 0.46, "DD-r²SCAN": 0.68, "HISS": 0.85, "r²SCAN": -0.1}, "distance_between_the_minima_u½Å": {"HSE06": 2.01, "DD-r²SCAN": 2.04, "HISS": 2.02, "r²SCAN": 1.97}, "longest_move_of_an_atom_Å": {"HSE06": 0.17, "DD-r²SCAN": 0.19, "HISS": 0.17, "r²SCAN": 0.19}, "part_of_each_relaxation_energy_from_ions_beyond_the_cell_eV": 0.14, "states": [{"charge": 1, "net_spin_μB": 1, "structure_in_HSE06": "One Be lies 0.34 Å from a 4-fold site of Ga, with 4 N at 1.66 to 1.91 Å. One Mg lies on a 4-fold site of Ga, with 3 N at 1.98 to 1.99 Å. Those two atoms are 3.31 Å apart. Of the host's other atoms, these have drawn together: N–N from 3.18 to 1.38 Å. Of the host's other atoms, these have drawn apart: Ga–N from 1.95 to 3.28 Å.", "relaxation_is_a_rough_one_from_an_extended_curve_in": "HSE06, DD-r²SCAN and r²SCAN", "relaxation_energy_eV": {"HSE06": 1.03, "DD-r²SCAN": 1.1, "HISS": 1.24, "r²SCAN": 1.06}, "phonon_energy_meV": {"HSE06": 50, "DD-r²SCAN": 52, "HISS": 53, "r²SCAN": 48}, "Huang_Rhys_factor": {"HSE06": 19.0, "DD-r²SCAN": 20.0, "HISS": 22.0, "r²SCAN": 21.0}}, {"charge": 0, "net_spin_μB": 0, "structure_in_HSE06": "One Be lies on a 4-fold site of Ga, with 4 N at 1.71 to 1.75 Å. One Mg lies on a 4-fold site of Ga, with 3 N at 2.00 to 2.03 Å. Those two atoms are 3.16 Å apart. Of the host's other atoms, these have drawn together: N–N from 3.18 to 1.60 Å. Of the host's other atoms, these have drawn apart: Ga–N from 1.95 to 3.08 Å.", "relaxation_energy_eV": {"HSE06": 1.14, "DD-r²SCAN": 1.2, "HISS": 1.27, "r²SCAN": 1.05}, "phonon_energy_meV": {"HSE06": 44, "DD-r²SCAN": 44, "HISS": 47, "r²SCAN": 41}, "Huang_Rhys_factor": {"HSE06": 24.0, "DD-r²SCAN": 26.0, "HISS": 26.0, "r²SCAN": 24.0}}], "electron_capture": {"reaction": "Be_Ga–Mg_Ga(+1) + e⁻ → Be_Ga–Mg_Ga(0)", "centre": "attractive", "energy_released_eV": {"HSE06": 2.75, "DD-r²SCAN": 3.01, "HISS": 3.21, "r²SCAN": 2.47}, "Marcus's_barrier_eV": {"HSE06": 0.64, "DD-r²SCAN": 0.76, "HISS": 0.76, "r²SCAN": 0.47}, "emitted_light_eV": {"HSE06": 1.61, "DD-r²SCAN": 1.81, "HISS": 1.94, "r²SCAN": 1.42}, "its_width_at_0_K_eV": {"HSE06": 0.57, "DD-r²SCAN": 0.59, "HISS": 0.6, "r²SCAN": 0.56}, "doubts_on_the_cross_section": "An attractive centre often captures much faster through its hydrogen-like states.", "direct_multiphonon_cross_section_at_300_K_cm²": {"HSE06": 1.1e-20, "DD-r²SCAN": 9.1e-22, "HISS": 2.5e-22, "r²SCAN": 1.1e-19}, "its_range_among_the_hybrids_in_decades": 1.6, "in_HSE06": {"coupling_eV_per_u½Å": 0.041, "coupling_taken_at": "Be_Ga–Mg_Ga(+1)", "Sommerfeld_factor_at_300_K": 7.4, "coefficient_at_300_K_cm³_per_s": 2.9e-13, "cross_section_cm²": {"150 K": 4.8e-21, "450 K": 4.7e-20}, "its_activation_energy_near_300_K_eV": 0.07}}, "hole_capture": {"reaction": "Be_Ga–Mg_Ga(0) + h⁺ → Be_Ga–Mg_Ga(+1)", "centre": "neutral", "energy_released_eV": {"HSE06": 0.46, "DD-r²SCAN": 0.68, "HISS": 0.85, "r²SCAN": -0.1}, "barrier_rests_on_an_extended_curve_in": "DD-r²SCAN and r²SCAN", "barrier_on_the_curves_eV": {"HSE06": 0.09, "DD-r²SCAN": 0.05, "HISS": 0.04}, "Marcus's_barrier_eV": {"HSE06": 0.09, "DD-r²SCAN": 0.05, "HISS": 0.03, "r²SCAN": 0.32}, "absorbed_light_that_frees_the_carrier_eV": {"HSE06": 1.6, "DD-r²SCAN": 1.88, "HISS": 2.12, "r²SCAN": 0.95}, "direct_multiphonon_cross_section_at_300_K_cm²": {"HSE06": 2e-16, "DD-r²SCAN": 1.2e-15, "HISS": 1.6e-15, "r²SCAN": 2.4e-20}, "its_range_among_the_hybrids_in_decades": 0.9, "in_HSE06": {"coupling_eV_per_u½Å": 0.025, "coupling_taken_at": "Be_Ga–Mg_Ga(+1)", "Sommerfeld_factor_at_300_K": 1.0, "coefficient_at_300_K_cm³_per_s": 2e-09, "cross_section_cm²": {"150 K": 1.1e-16, "450 K": 3.1e-16}, "its_activation_energy_near_300_K_eV": 0.03}}, "agreement_between_methods": {"the_level_lies": {"in the gap's lower half": "HSE06, DD-r²SCAN and HISS", "outside the gap": "r²SCAN"}, "the_lower_barrier_on_the_curves_is": {"the hole's": "HSE06, DD-r²SCAN, HISS and r²SCAN"}, "the_electron's_capture_is": {"inverted": "HSE06, DD-r²SCAN, HISS and r²SCAN"}, "the_hole's_capture_is": {"not inverted": "HSE06, DD-r²SCAN, HISS and r²SCAN"}, "range_of_λ_among_the_hybrids_as_percent_of_its_mean": 14}, "atoms_in_HSE06": {"orbital_that_takes_the_carrier": "By Löwdin's projections at x = 0.5 and one k-point, which can make like atoms differ, it has 34% on N3 (mostly p) and 33% on N4 (mostly p), and 4% on the half of the atoms that is furthest from the defect.", "bonds_and_near_distances_that_change_most_Å_from_+1_to_0": ["N4–N3 1.384 → 1.603", "N3–Be1 1.879 → 1.708", "N4–Be1 1.909 → 1.751", "N1–Be1 1.656 → 1.735", "N2–Be1 1.665 → 1.739", "Ga1–N4 2.079 → 2.007"], "columns": "atom | place at x = 0, in Å from the defect's middle | move to x = 1, in Å | moments at x = 0 and 1, in μB | Bader charges likewise", "nearest_atoms": ["Be1 | -0.74 -1.48 0.08 | -0.08 0.06 -0.06 | 0.06 0.00 | 1.71 1.70", "Mg1 | 0.74 1.48 -0.08 | -0.11 -0.10 -0.03 | 0.01 0.00 | 1.68 1.69", "N1 | 0.53 -2.21 -0.70 | 0.01 -0.01 0.00 | 0.01 0.00 | -1.88 -1.84", "N2 | -0.95 -1.36 1.73 | 0.00 0.00 0.03 | 0.02 0.00 | -1.87 -1.83", "N3 | -2.33 -1.32 -0.91 | 0.04 -0.13 0.06 | 0.35 0.00 | -0.98 -1.27", "N4 | -1.64 -0.12 -0.91 | 0.15 0.06 0.06 | 0.35 0.00 | -1.00 -1.32", "N5 | 2.27 0.45 -0.78 | -0.01 0.00 0.00 | 0.00 0.00 | -1.82 -1.82", "N6 | 0.59 3.34 -0.77 | -0.01 -0.04 0.01 | 0.00 0.00 | -1.82 -1.81", "N7 | 0.59 1.42 1.91 | 0.00 0.00 -0.01 | 0.00 0.00 | -1.82 -1.81", "Ga1 | -1.01 0.43 -2.82 | -0.03 0.00 0.07 | 0.02 0.00 | 1.66 1.66"]}, "curves_in_HSE06": {"columns": "x | Q in u½Å | the cell's energy in eV above its own minimum, of Be_Ga–Mg_Ga(+1) | of Be_Ga–Mg_Ga(0). Brackets mark a point that the curve leaves out, as one charge's electrons are changing their state there or before it, and a dash one that wasn't obtained.", "points": ["-1.23 | -2.48 | 2.643 | (5.891)", "-0.95 | -1.91 | 1.436 | 4.302", "-0.66 | -1.32 | 0.631 | 2.977", "-0.36 | -0.72 | 0.171 | 1.916", "0.00 | 0.00 | 0.000 | 0.998", "0.25 | 0.50 | 0.071 | 0.548", "0.50 | 1.01 | 0.264 | 0.239", "0.75 | 1.51 | 0.539 | 0.059", "1.00 | 2.01 | (0.673) | 0.000", "1.38 | 2.78 | (0.800) | 0.135", "1.81 | 3.65 | (1.242) | 0.595", "2.25 | 4.53 | – | 1.395", "2.72 | 5.47 | – | 2.582"]}, "host_crystal": {"primitive_cell_Å": ["3.1839 0.0000 0.0000", "-1.5920 2.7574 0.0000", "0.0000 0.0000 5.1846"], "supercell_matrix": [[3, -1, 1], [-2, -3, 2], [1, -2, -2]], "nearest_image_Å": 12.6, "means_over_directions_in_r²SCAN": {"optical_permittivity": 5.43, "static_permittivity": 9.95, "mean_longitudinal_optical_phonon_meV": 91}, "masses_of_one_band_and_valley_in_HSE06": {"electron": {"density_of_states": 0.2, "harmonic_mean": 0.2}, "hole": {"density_of_states": 1.4, "harmonic_mean": 0.51}}}, "notes_on_the_results": {"notes_with_values_in_HSE06_unless_they_name_another_method": ["Be_Ga–Mg_Ga(0) is never the lowest charge (a negative U), by at least 0.07 eV: +1 and -1 are equal at 0.39 eV from the valence band's edge.", "In the search for starts Be_Ga–Mg_Ga(0) had another spin within 0.1 eV, so its spin is undecided.", "In r²SCAN the level lies outside the gap, so one of the two charges would give up its carrier to a band."]}, "run_times": ["HSE06 relaxation and search for lower electronic states in our DFT code, 3 runs (156 atoms): 23 to 29 s each on one H100.", "HSE06 in our DFT code: both charges' relaxations, the points of both curves, and the searches for lower electronic states (156 atoms): 216 s on one H100.", "HSE06 relaxation of the perfect supercell, and band edges in the primitive cell, in our DFT code (156 atoms): 19 s on one H200.", "HSE06 electron–phonon couplings with the band edges in our DFT code (156 atoms): 90 s on one H100.", "DD-r²SCAN in our DFT code: both charges' relaxations, the points of both curves, and the searches for lower electronic states (156 atoms): 203 s on one H100.", "DD-r²SCAN relaxation of the perfect supercell, and band edges in the primitive cell, in our DFT code (156 atoms): 17 s on one H200.", "HISS in our DFT code: both charges' relaxations, the points of both curves, and the searches for lower electronic states (156 atoms): 347 s on one H100.", "HISS relaxation of the perfect supercell, and band edges in the primitive cell, in our DFT code (156 atoms): 28 s on one H200.", "r²SCAN in our DFT code: both charges' relaxations, the points of both curves, and the searches for lower electronic states (156 atoms): 921 s on 32 vCPUs (AMD EPYC 9755).", "r²SCAN relaxation of the perfect supercell, and band edges in the primitive cell, in our DFT code (156 atoms): 12 s on one H200."]}